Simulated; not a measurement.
{"formula": "CaZnO2", "space_group": "Pna2_1", "property": "lattice thermal conductivity", "of": {"temperature_K": 300}, "method": {"name": "the phonons' Boltzmann equation with three-phonon, four-phonon and isotope scattering, and wave-like tunnelling between branches, on forces from r²SCAN", "program": "The DFT code, phono3py 4.13 and FourPhonon 1.3, with our own scripts for the force constants", "known_error": "In our test of r²SCAN near 300 K on 44 crystals that are bonded in three dimensions, it lay typically 13% above single crystals' measured values and 50% above polycrystals', and one in ten was off by a factor of 2."}, "notes": ["The crystal is taken as perfectly ordered, and any mixing of its elements on one kind of site, as in a solid solution, would usually lower the conductivity, and greatly if their masses differ widely.", "The conductivity is a mean over directions, for the perfect lattice as it is at 0 K, whether or not that survives to this temperature.", "The force constants were fitted to the forces in 86 randomly displaced supercells, with Born charges found by perturbation theory with r²SCAN.", "The strongest bonds set the cubic forces' share, which says little of a loosely held atom.", "The carriers' medians are weighted by the heat that each mode carries, and that of the free path needn't be the product of the other two. These medians follow whichever modes still carry the heat, so more scattering can raise them.", "Branches are counted from the lowest at each wavevector.", "The phonons' mesh has 441 wavevectors, and a listed mode's share of the heat is that of all its equivalent wavevectors together. The modes nearest Γ also stand for the longer waves that the mesh misses, so their shares, and those of the lowest frequencies, depend on the mesh.", "Tunnelling between branches is in the conductivity, and is left out of the shares of the heat and of the medians.", "The grains' walls are taken to scatter every phonon. The values by axis within one grain have the bulk crystal's tunnelling.", "An element's sites are numbered in the order in which the structure lists them.", "Wavevectors q are in the reciprocal axes of the conventional cell.", "The remaining notes are on the crystal's structure and ground state.", "The gap in r²SCAN is typically 20 to 30% too narrow, by our tests."], "caution": "The crystal's structure or ground state is in some doubt; see the notes after the results.", "structure": {"cell": {"a": 6.136, "b": 7.158, "c": 5.151}, "sites": [["Ca", "4a", 0.1047, 0.1218, 0], ["Zn", "4a", 0.0729, 0.6293, 0.019], ["O", "4a", 0.047, 0.6073, 0.4016], ["O", "4a", 0.1031, 0.1405, 0.4508]], "relaxed_in": "r²SCAN", "starting_structure": "a calculated one from the Alexandria database"}, "values": {"conductivity_W_per_m_K": 6.6, "conductivity_by_axis_W_per_m_K": {"a": 5.7, "b": 6.1, "c": 7.8}, "isotopically_pure_conductivity_W_per_m_K": 6.7, "conductivity_in_100_nm_grains_W_per_m_K": 5.0, "conductivity_by_axis_within_one_100_nm_grain_W_per_m_K": {"a": 4.1, "b": 4.3, "c": 6.5}, "frequency_below_which_heat_is_carried_in_100_nm_grains_cm-1": {"50%": 93, "90%": 201}, "percent_of_heat_by_the_lowest_three_branches_in_100_nm_grains": 42, "lattice_thermal_diffusivity_mm2_per_s": 2.7, "isochoric_heat_capacity_MJ_per_m3_K": 2.4, "heat_carriers": {"median_free_path_nm": 16, "median_speed_km_per_s": 2.8, "median_lifetime_ps": 5.9, "percent_of_heat_capacity_that_carries_half_the_heat": 2.3}, "frequency_below_which_heat_is_carried_cm-1": {"50%": 77, "90%": 187}, "percent_of_heat_by_frequency_cm-1": {"0 to 25": 8, "25 to 50": 22, "50 to 75": 18, "75 to 100": 17, "100 to 125": 8, "125 to 150": 9, "150 to 175": 7, "175 to 200": 4, "200 to 225": 2, "225 to 250": 1, "over 250": 5}, "percent_of_heat_by_branch": {"1": 11, "2": 20, "3": 23, "4": 6, "5": 5, "6": 3, "7 to 48": 32}, "modes_that_carry_the_most_heat": [{"branch": 3, "at": "q = (1/7, 1/7, 1/9)", "equivalent_wavevectors": 8, "frequency_cm-1": 77, "speed_km_per_s": 5.8, "lifetime_ps": 12, "percent_of_heat": 3.1}, {"branch": 3, "at": "q = (0, 1/7, 0)", "equivalent_wavevectors": 2, "frequency_cm-1": 40, "speed_km_per_s": 5.9, "lifetime_ps": 35, "percent_of_heat": 2.8}, {"branch": 3, "at": "q = (0, 1/7, 1/9)", "equivalent_wavevectors": 4, "frequency_cm-1": 59, "speed_km_per_s": 6.0, "lifetime_ps": 18, "percent_of_heat": 2.7}, {"branch": 2, "at": "q = (1/7, 0, 0)", "equivalent_wavevectors": 2, "frequency_cm-1": 25, "speed_km_per_s": 3.2, "lifetime_ps": 76, "percent_of_heat": 2.2}, {"branch": 3, "at": "q = (1/7, 1/7, 0)", "equivalent_wavevectors": 4, "frequency_cm-1": 63, "speed_km_per_s": 5.8, "lifetime_ps": 14, "percent_of_heat": 2.1}, {"branch": 2, "at": "q = (0, 1/7, 0)", "equivalent_wavevectors": 2, "frequency_cm-1": 22, "speed_km_per_s": 3.3, "lifetime_ps": 87, "percent_of_heat": 2.1}, {"branch": 3, "at": "q = (1/7, 0, 0)", "equivalent_wavevectors": 2, "frequency_cm-1": 47, "speed_km_per_s": 5.8, "lifetime_ps": 21, "percent_of_heat": 2.0}, {"branch": 3, "at": "q = (1/7, 0, 1/9)", "equivalent_wavevectors": 4, "frequency_cm-1": 62, "speed_km_per_s": 5.8, "lifetime_ps": 12, "percent_of_heat": 1.8}], "heat_capacity_weighted_anharmonic_linewidth_percent_of_frequency": 2.7, "cubic_forces_at_classical_thermal_displacements_percent_of_harmonic": 22, "four_phonon_percent_of_heat_carrying_phonons_scattering": 10, "tunnelling_percent_of_conductivity": 7}, "ground_state": {"method": "r²SCAN", "program": "dft", "energy_above_hull_meV_per_atom": 91, "magnetic_order": "none"}, "notes_on_the_results": {"notes": ["The conductivity would be 14% higher without four-phonon scattering, and 3% lower in the relaxation-time approximation.", "Our own correction for the longest sound waves, which phono3py's mesh samples poorly, gives 11% of the conductivity.", "Tunnelling isn't calculated again for the mean values without four-phonon scattering, with one isotope of each element and in grains, but is held at 0.46 W/(m K).", "By the fitted force constants, the lowest optical mode at Γ is 80 cm⁻¹, moving the atoms mostly along b, with 49% of its kinetic energy on Zn, 29% on Ca and 22% on O (11% on O2 and 11% on O1); and the lowest mode of the waves that double the cell, at q = (1/2, 0, 0), is 44 cm⁻¹, with 42% of its kinetic energy on Ca, 33% on Zn and 25% on O (15% on O2 and 10% on O1).", "A separate calculation of its harmonic spectrum, by frozen waves, found no imaginary mode at its own wavevectors.", "The remaining notes are on the crystal's structure and ground state.", "Another structure of this formula, one built by analogy with a form of SrZnO₂, in space group Pnma, lies 57 meV per atom below the crystal."]}, "run_times": {"this_property": ["Drawing of randomly displaced supercells: 2 s on 4 vCPUs (AMD EPYC).", "r²SCAN single point, 58 runs: from 8 s (80 atoms, 4 k-points) to 20 s (64 atoms, 2×2×2 k-mesh) on 16 vCPUs (AMD EPYC), summing to 13 min.", "r²SCAN single point, 32 runs: from 16 s (48 atoms, 4 k-points) to 33 s (48 atoms, 2×2×2 k-mesh) on 4 vCPUs (AMD EPYC), summing to 12 min.", "r²SCAN DFPT permittivity and Born charges with their ground state (16 atoms, 72 k-points, further k-points of its own for the field's response): 28 s on 16 vCPUs (AMD EPYC).", "phono3py and FourPhonon, phonon Boltzmann transport with three-phonon scattering and randomly sampled four-phonon processes, after a fit of force constants to given forces (16 atoms, 441 three-phonon q-points): 6.1 min on 16 vCPUs (AMD EPYC).", "Together these used 6.1 vCPU-hours."]}}